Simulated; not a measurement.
{"series": "Core levels of the products of the adsorption of fluorinating gases on amorphous HfO₂ with 6.7 OH per nm²", "what_changes": "the gas", "about": "These values are gathered from the members' own records, and the series may have further members that aren't given here. A pair of members is compared in the methods that have both. The methods disagree on it if two put it in opposite orders, each by more than any stated margin, and it's otherwise too close to tell if one is within that margin. Signs are counted likewise. A percentage is null where the mean size is within the margin. Agreement between methods doesn't show that they're right.", "quantities": [{"quantity": "F 1s binding energy from the clean face's vacuum level, in eV", "methods_and_checks": ["Plane-wave PAW DFT in VASP 6.6.1, as the difference of total energies with and without a core hole, corrected on a surface for the hole's periodic images. Each functional takes the same structure, which r²SCAN+rVV10 in our DFT code relaxed, mostly from a learned potential's proposal. Each element's binding energies are tied to one measured line, so the functionals' agreement on their size shows little, and it's their changes between members that test them. The runs have a frozen core, and on our test molecules r²SCAN's 2p shifts of Al, Si, P and S were on average 6 to 7% larger than all-electron PySCF's, by up to 0.6 eV, and some metals' were off by as large a share or more. A small shift whose initial- and final-state parts nearly cancel can be off by a larger one. A member with unlike atoms of an element gives the sort that its note names. Unless the quantity names an element, that atom can be of another element from one member to the next, as the one that binds comes first. Outside metals each face has its own zero, its vacuum level, so a change of binding energy between faces includes that of their potentials, and spectra wouldn't show it as it stands. Members can differ in their site and coverage, and their own records have the known errors."], "members": [{"member": "HF", "note": "1s of F, bonded to Hf of the surface; its sort is unchecked against measurements", "r²SCAN": 688.76, "HSE06": 688.7, "PBEsol": 688.76}, {"member": "F2", "note": "1s of F, bonded to 2 Hf of the surface; its sort is unchecked against measurements", "r²SCAN": 689.4, "HSE06": 689.33, "PBEsol": 689.37}, {"member": "ClF3", "note": "1s of F, bonded to 2 Hf of the surface; its sort is unchecked against measurements", "r²SCAN": 688.91, "HSE06": 688.84, "PBEsol": 688.87}, {"member": "XeF2", "note": "1s of F, bonded to 2 Hf of the surface; its sort is unchecked against measurements", "r²SCAN": 688.97, "HSE06": 688.89, "PBEsol": 688.93}], "agreement": {"margin": 0.1, "all methods": {"on_each_member's_sign": {"agree": 4, "disagree": 0}, "on_each_pair's_order": {"agree": 5, "disagree": 0, "too_close_to_tell": 1}}, "HSE06 against r²SCAN": {"on_each_member's_sign": {"agree": 4, "disagree": 0}, "on_each_pair's_order": {"agree": 5, "disagree": 0, "too_close_to_tell": 1}, "mean_difference": -0.07, "mean_absolute_difference_as_percent_of_the_mean_size": 0.0, "mean_absolute_difference_in_changes_between_members_as_percent_of_their_mean_size": 3.0}, "PBEsol against r²SCAN": {"on_each_member's_sign": {"agree": 4, "disagree": 0}, "on_each_pair's_order": {"agree": 5, "disagree": 0, "too_close_to_tell": 1}, "mean_difference": -0.0275, "mean_absolute_difference_as_percent_of_the_mean_size": 0.0, "mean_absolute_difference_in_changes_between_members_as_percent_of_their_mean_size": 6.6}}}, {"quantity": "shift of the named atom's line from the free molecule's, in eV", "methods_and_checks": ["Plane-wave PAW DFT in VASP 6.6.1, as the difference of total energies with and without a core hole, corrected on a surface for the hole's periodic images. Each functional takes the same structure, which r²SCAN+rVV10 in our DFT code relaxed, mostly from a learned potential's proposal. Each element's binding energies are tied to one measured line, so the functionals' agreement on their size shows little, and it's their changes between members that test them. The runs have a frozen core, and on our test molecules r²SCAN's 2p shifts of Al, Si, P and S were on average 6 to 7% larger than all-electron PySCF's, by up to 0.6 eV, and some metals' were off by as large a share or more. A small shift whose initial- and final-state parts nearly cancel can be off by a larger one. A member with unlike atoms of an element gives the sort that its note names. Unless the quantity names an element, that atom can be of another element from one member to the next, as the one that binds comes first. Outside metals each face has its own zero, its vacuum level, so a change of binding energy between faces includes that of their potentials, and spectra wouldn't show it as it stands. Members can differ in their site and coverage, and their own records have the known errors."], "members": [{"member": "HF", "note": "1s of F, bonded to Hf of the surface; counted from free HF's F bonded to H; its sort is unchecked against measurements", "r²SCAN": -5.55, "HSE06": -5.61, "PBEsol": -5.55}, {"member": "F2", "note": "1s of F, bonded to 2 Hf of the surface; counted from free F2's F bonded to F; its sort is unchecked against measurements", "r²SCAN": -7.34, "HSE06": -7.41, "PBEsol": -7.47}, {"member": "ClF3", "note": "1s of F, bonded to 2 Hf of the surface; counted from free ClF3's F bonded to Cl (the mean of 3 such atoms, at 693.16 eV in r²SCAN, which lie from 692.35 to 694.77); its sort is unchecked against measurements", "r²SCAN": -4.25, "HSE06": -4.27, "PBEsol": -4.3}, {"member": "XeF2", "note": "1s of F, bonded to 2 Hf of the surface; counted from free XeF2's F bonded to Xe; its sort is unchecked against measurements", "r²SCAN": -2.37, "HSE06": -2.33, "PBEsol": -2.53}], "agreement": {"margin": 0.1, "all methods": {"on_each_member's_sign": {"agree": 4, "disagree": 0}, "on_each_pair's_order": {"agree": 6, "disagree": 0}}, "HSE06 against r²SCAN": {"on_each_member's_sign": {"agree": 4, "disagree": 0}, "on_each_pair's_order": {"agree": 6, "disagree": 0}, "mean_difference": -0.0275, "mean_absolute_difference_as_percent_of_the_mean_size": 1.0, "mean_absolute_difference_in_changes_between_members_as_percent_of_their_mean_size": 2.3}, "PBEsol against r²SCAN": {"on_each_member's_sign": {"agree": 4, "disagree": 0}, "on_each_pair's_order": {"agree": 6, "disagree": 0}, "mean_difference": -0.085, "mean_absolute_difference_as_percent_of_the_mean_size": 1.7, "mean_absolute_difference_in_changes_between_members_as_percent_of_their_mean_size": 3.5}}}, {"quantity": "shift from the substrate's own line, of a surface atom that the species has changed, in eV", "methods_and_checks": ["Plane-wave PAW DFT in VASP 6.6.1, as the difference of total energies with and without a core hole, corrected on a surface for the hole's periodic images. Each functional takes the same structure, which r²SCAN+rVV10 in our DFT code relaxed, mostly from a learned potential's proposal. Each element's binding energies are tied to one measured line, so the functionals' agreement on their size shows little, and it's their changes between members that test them. The runs have a frozen core, and on our test molecules r²SCAN's 2p shifts of Al, Si, P and S were on average 6 to 7% larger than all-electron PySCF's, by up to 0.6 eV, and some metals' were off by as large a share or more. A small shift whose initial- and final-state parts nearly cancel can be off by a larger one. A member with unlike atoms of an element gives the sort that its note names. Unless the quantity names an element, that atom can be of another element from one member to the next, as the one that binds comes first. Outside metals each face has its own zero, its vacuum level, so a change of binding energy between faces includes that of their potentials, and spectra wouldn't show it as it stands. Members can differ in their site and coverage, and their own records have the known errors."], "members": [{"member": "HF", "note": "4f7/2 of surface Hf bonded to 6 O, and to F of the species; its sort is unchecked against measurements", "r²SCAN": 0.6, "HSE06": 0.64, "PBEsol": 0.56}, {"member": "F2", "note": "4f7/2 of surface Hf bonded to 5 O, and to F of the species; its sort is unchecked against measurements", "r²SCAN": 0.86, "HSE06": 0.92, "PBEsol": 0.81}, {"member": "ClF3", "note": "4f7/2 of surface Hf bonded to 6 O, and to F of the species; its sort is unchecked against measurements", "r²SCAN": 0.28, "HSE06": 0.28, "PBEsol": 0.27}, {"member": "XeF2", "note": "4f7/2 of surface Hf bonded to 6 O, and to F of the species; its sort is unchecked against measurements", "r²SCAN": 0.19, "HSE06": 0.2, "PBEsol": 0.17}], "agreement": {"margin": 0.1, "all methods": {"on_each_member's_sign": {"agree": 4, "disagree": 0}, "on_each_pair's_order": {"agree": 5, "disagree": 0, "too_close_to_tell": 1}}, "HSE06 against r²SCAN": {"on_each_member's_sign": {"agree": 4, "disagree": 0}, "on_each_pair's_order": {"agree": 5, "disagree": 0, "too_close_to_tell": 1}, "mean_difference": 0.0275, "mean_absolute_difference_as_percent_of_the_mean_size": 5.7, "mean_absolute_difference_in_changes_between_members_as_percent_of_their_mean_size": 9.0}, "PBEsol against r²SCAN": {"on_each_member's_sign": {"agree": 4, "disagree": 0}, "on_each_pair's_order": {"agree": 5, "disagree": 0, "too_close_to_tell": 1}, "mean_difference": -0.03, "mean_absolute_difference_as_percent_of_the_mean_size": 6.2, "mean_absolute_difference_in_changes_between_members_as_percent_of_their_mean_size": 6.0}}}]}